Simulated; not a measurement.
{"material": "amorphous Zn₀.₆Y₀.₄O₁.₂ on AlGaAs₂", "family": "amorphous insulators on silicon, germanium and other cubic channels", "design": {"channel": "AlGaAs2", "host": "Zn", "guest": "Y", "share": 0.4, "nitrogen": 0}, "what": "one periodic stack of amorphous Zn₀.₆Y₀.₄O₁.₂ and AlGaAs₂(001), with two interfaces", "formula": "Al24Ga24Y28Zn42As40O96", "method": "A stack is periodic, with two abrupt interfaces on AlGaAs₂(001), and has no native oxide, interlayer, hydrogen or fixed charge. Both of the channel's faces end in Al and Ga. The insulator has just enough extra anions to take the electrons of the faces' cut bonds. The channel is an unstrained, ordered cell of eight atoms, and not a random alloy. The insulator was melted and quenched between the faces by the learned potential PET-MAD, with every mass set to 25 u, under restraints that keep the channel whole, its back bonds free of anions, the anions apart and the film unpolarised. Then r²SCAN relaxed it for up to about eight steps at one k-point, with the channel's inner planes held, and lined up the two sides by the potentials at their atoms. The insulator's edges are medians over 6 cells of the glass alone, which PET-MAD quenched and r²SCAN relaxed. They are from PBE0 with 1/ε∞ of exact exchange, in one snapshot of PET-MAD's zero-point and 300 K vibrations. The channel's edges are HSE06's at r²SCAN's lattice, with the valence edge raised as spin–orbit coupling raises r²SCAN's. The code is our DFT code, but for the channel's lattice and spin–orbit shift and the glass's ε∞, which are VASP's.", "check_against_measurements": {"summary": "This method failed its check, against internal photoemission from one group on 12 channels and photoemission from seven groups on silicon. Between channels, a change in the insulator's conduction edge over the channel's valence edge was 0.68 eV off (root mean square), where 0.5 was allowed and predicting no change gives 0.70. A change of insulator was 0.69 eV off for electrons, against 0.64, and 0.87 for holes, against 0.92. Without silica, both were about twice as far off as predicting no change. Against internal photoemission, the conduction edges of insulators other than silica lay 0.5 eV too low on silicon, on average, and 0.5 eV too high on germanium. Barriers for holes were 0.7 eV too high on average, and Al₂O₃'s and HfO₂'s on silicon 0.9 to 2.3 eV too high. Nine of the alloy channels weren't compared, SiGe among them. The channel's gap, which the barrier for electrons subtracts, is unchecked, as are the density, the permittivity and the bonds.", "properties": {}}, "caveats": ["The potential feels no long-range field, and it sets where the ions near the interface end up, and so the interface's dipole. Melting eight pairs again in r²SCAN moved their mean barriers by up to 0.7 eV, and the standard errors leave that out.", "A stack has a gap if r²SCAN gives it over 0.3 eV at its one k-point. The others are averaged in, and the mean is unsound if they are the majority.", "By our own rule, a cell is partly crystallised if its cations' strongest Bragg peak is over half a perfect crystal's. Glassy ones have 0.15 to 0.4 of it, and some lie between.", "The hybrid's gaps of these glasses can miss those of real films by about 2 eV either way. Silica's is 9.9 eV against a measured 8.9 (Afanas'ev and Stesmans, 2000)."], "this_stack": {"electron_barrier_ev": 0.08, "hole_barrier_ev": 2.378, "r2scan_gap_at_one_k_point_ev": 1.74}, "mean_of_all_stacks": {"electron_barrier_ev": -0.25, "hole_barrier_ev": 2.708, "percent_with_a_gap": 100.0}, "partly_crystallised": false, "strongest_bragg_peak_of_the_cations": 0.205, "mean_atom_of_the_channel_faces": {"bonds_to_insulator_anions": 2.062, "bonds_to_insulator_cations": 0.25, "bonds_along_the_face": 0.0, "share_with_under_four_bonds": 0.0}, "largest_force_left_ev_angstrom": 0.064, "quench_ps": 15.6, "structure_from_learned_potential": {"lattice_angstrom": [[11.347, 0.0, 0.0], [0.0, 11.347, 0.0], [0.0, 0.0, 33.049]], "sites_fractional": [["Al", 0.0453, 0.0397, 0.4331], ["Ga", 0.2402, 0.2469, 0.4221], ["Al", 0.9708, 0.4826, 0.4441], ["Ga", 0.2853, 0.7977, 0.4227], ["Al", 0.4857, 0.0165, 0.4422], ["Ga", 0.6971, 0.2316, 0.4377], ["Al", 0.5286, 0.5356, 0.4252], ["Ga", 0.7342, 0.7405, 0.4184], ["As", 0.1117, 0.3884, 0.3896], ["As", 0.3792, 0.1246, 0.3862], ["As", 0.1267, 0.8903, 0.385], ["As", 0.3754, 0.6319, 0.3846], ["As", 0.62, 0.375, 0.3878], ["As", 0.8703, 0.129, 0.3946], ["As", 0.6094, 0.8825, 0.3854], ["As", 0.8816, 0.6133, 0.389], ["Al", 0.9961, 0.2505, 0.3461], ["Ga", 0.2551, 0.0055, 0.3416], ["Al", 0.0017, 0.7492, 0.345], ["Ga", 0.2456, 0.5012, 0.3438], ["Al", 0.4988, 0.2501, 0.3433], ["Ga", 0.7481, 0.999, 0.3455], ["Al", 0.5031, 0.7528, 0.3416], ["Ga", 0.7532, 0.4972, 0.3442], ["As", 0.1246, 0.125, 0.3004], ["As", 0.3754, 0.375, 0.3004], ["As", 0.1246, 0.625, 0.3004], ["As", 0.3754, 0.875, 0.3004], ["As", 0.6246, 0.125, 0.3004], ["As", 0.8754, 0.375, 0.3004], ["As", 0.6246, 0.625, 0.3004], ["As", 0.8754, 0.875, 0.3004], ["Al", 0.0, 0.0, 0.2575], ["Ga", 0.25, 0.25, 0.2575], ["Al", 0.0, 0.5, 0.2575], ["Ga", 0.25, 0.75, 0.2575], ["Al", 0.5, 0.0, 0.2575], ["Ga", 0.75, 0.25, 0.2575], ["Al", 0.5, 0.5, 0.2575], ["Ga", 0.75, 0.75, 0.2575], ["As", 0.1246, 0.375, 0.2146], ["As", 0.3754, 0.125, 0.2146], ["As", 0.1246, 0.875, 0.2146], ["As", 0.3754, 0.625, 0.2146], ["As", 0.6246, 0.375, 0.2146], ["As", 0.8754, 0.125, 0.2146], ["As", 0.6246, 0.875, 0.2146], ["As", 0.8754, 0.625, 0.2146], ["Al", 0.0, 0.25, 0.1717], ["Ga", 0.25, 0.0, 0.1717], ["Al", 0.0, 0.75, 0.1717], ["Ga", 0.25, 0.5, 0.1717], ["Al", 0.5, 0.25, 0.1717], ["Ga", 0.75, 0.0, 0.1717], ["Al", 0.5, 0.75, 0.1717], ["Ga", 0.75, 0.5, 0.1717], ["As", 0.1246, 0.125, 0.1288], ["As", 0.3754, 0.375, 0.1288], ["As", 0.1246, 0.625, 0.1288], ["As", 0.3754, 0.875, 0.1288], ["As", 0.6246, 0.125, 0.1288], ["As", 0.8754, 0.375, 0.1288], ["As", 0.6246, 0.625, 0.1288], ["As", 0.8754, 0.875, 0.1288], ["Al", 0.9998, 0.0006, 0.0846], ["Ga", 0.2479, 0.2536, 0.0835], ["Al", 0.0063, 0.497, 0.0847], ["Ga", 0.2489, 0.7505, 0.0847], ["Al", 0.5039, 0.0033, 0.0844], ["Ga", 0.7497, 0.2453, 0.0869], ["Al", 0.4993, 0.5054, 0.0851], ["Ga", 0.7458, 0.7514, 0.0862], ["As", 0.1192, 0.3714, 0.0356], ["As", 0.3901, 0.1423, 0.0417], ["As", 0.1224, 0.8746, 0.041], ["As", 0.3799, 0.6355, 0.0398], ["As", 0.6297, 0.3752, 0.0463], ["As", 0.8707, 0.1245, 0.041], ["As", 0.6258, 0.8747, 0.0402], ["As", 0.885, 0.6355, 0.046], ["Al", 0.962, 0.2581, 0.992], ["Ga", 0.2643, 0.0059, 0.0073], ["Al", 0.9792, 0.7652, 0.9952], ["Ga", 0.2677, 0.4965, 0.9987], ["Al", 0.4914, 0.2957, 0.9962], ["Ga", 0.7719, 0.9757, 0.9967], ["Al", 0.4684, 0.7947, 0.9952], ["Ga", 0.7804, 0.4853, 0.01], ["O", 0.4206, 0.7034, 0.534], ["O", 0.7371, 0.7595, 0.9039], ["Zn", 0.1543, 0.796, 0.6711], ["Y", 0.8796, 0.7843, 0.6106], ["O", 0.6696, 0.6773, 0.5363], ["Y", 0.086, 0.1268, 0.6084], ["O", 0.6649, 0.3099, 0.8144], ["Zn", 0.3904, 0.1217, 0.8572], ["O", 0.3615, 0.897, 0.9811], ["Y", 0.416, 0.4238, 0.912], ["Zn", 0.9155, 0.4147, 0.8392], ["O", 0.7991, 0.4046, 0.5746], ["O", 0.2244, 0.5502, 0.9477], ["Y", 0.3995, 0.5711, 0.584], ["O", 0.9809, 0.1045, 0.5537], ["Y", 0.2188, 0.8403, 0.761], ["O", 0.9571, 0.9919, 0.8899], ["O", 0.4503, 0.1199, 0.4826], ["O", 0.1288, 0.1569, 0.4518], ["O", 0.6255, 0.6418, 0.4443], ["O", 0.0559, 0.5685, 0.4792], ["Zn", 0.7769, 0.1965, 0.8362], ["O", 0.5449, 0.4544, 0.5633], ["O", 0.1401, 0.9346, 0.7055], ["Zn", 0.4783, 0.007, 0.7733], ["O", 0.471, 0.294, 0.6423], ["O", 0.0198, 0.6998, 0.6529], ["O", 0.3801, 0.3893, 0.979], ["O", 0.659, 0.2779, 0.4908], ["Y", 0.7214, 0.386, 0.9213], ["Zn", 0.7516, 0.3857, 0.7726], ["O", 0.243, 0.4947, 0.6175], ["O", 0.981, 0.6682, 0.9545], ["O", 0.5797, 0.7139, 0.8256], ["O", 0.7324, 0.9155, 0.5804], ["Y", 0.0384, 0.6395, 0.8121], ["Y", 0.8873, 0.882, 0.7887], ["O", 0.2848, 0.3275, 0.4698], ["O", 0.9498, 0.2518, 0.8333], ["O", 0.2316, 0.0133, 0.6273], ["Zn", 0.1658, 0.1966, 0.9209], ["O", 0.2592, 0.7381, 0.6233], ["O", 0.9751, 0.6717, 0.7472], ["Zn", 0.8633, 0.9843, 0.5456], ["O", 0.2204, 0.1302, 0.5425], ["O", 0.8818, 0.3829, 0.9743], ["Zn", 0.9868, 0.4883, 0.5296], ["O", 0.7653, 0.6298, 0.6188], ["Zn", 0.9896, 0.0059, 0.6859], ["Zn", 0.1978, 0.3792, 0.5757], ["O", 0.7382, 0.2051, 0.8933], ["O", 0.2387, 0.7031, 0.7122], ["O", 0.2319, 0.2558, 0.615], ["O", 0.4101, 0.9557, 0.5668], ["O", 0.6071, 0.8998, 0.5081], ["Zn", 0.2181, 0.0739, 0.6862], ["O", 0.1361, 0.1615, 0.7794], ["O", 0.7196, 0.8633, 0.6609], ["Zn", 0.0209, 0.3221, 0.6964], ["Y", 0.0287, 0.4951, 0.9296], ["O", 0.062, 0.1703, 0.6749], ["Zn", 0.6383, 0.6486, 0.9366], ["Y", 0.4746, 0.3536, 0.8128], ["Zn", 0.8487, 0.0967, 0.9165], ["O", 0.5857, 0.0227, 0.7278], ["O", 0.9954, 0.5862, 0.577], ["Y", 0.3867, 0.1316, 0.6082], ["O", 0.5308, 0.7686, 0.9485], ["O", 0.0328, 0.9499, 0.4751], ["O", 0.3492, 0.3593, 0.7613], ["O", 0.3517, 0.4909, 0.8516], ["Y", 0.7259, 0.6294, 0.8516], ["O", 0.2273, 0.083, 0.8745], ["Y", 0.7475, 0.0464, 0.6289], ["Y", 0.0628, 0.0748, 0.8365], ["O", 0.3968, 0.5191, 0.6891], ["Zn", 0.5471, 0.6466, 0.4977], ["Zn", 0.6181, 0.8891, 0.9169], ["O", 0.0843, 0.4513, 0.8078], ["O", 0.4233, 0.1455, 0.7987], ["O", 0.7103, 0.0172, 0.9461], ["Zn", 0.2625, 0.8789, 0.5908], ["Zn", 0.8711, 0.1405, 0.7583], ["Zn", 0.327, 0.8207, 0.5071], ["Zn", 0.7866, 0.9839, 0.4516], ["O", 0.9067, 0.8918, 0.9746], ["O", 0.7155, 0.2278, 0.6579], ["O", 0.9389, 0.9818, 0.6303], ["Y", 0.4648, 0.3342, 0.509], ["O", 0.0602, 0.3354, 0.5426], ["Zn", 0.5385, 0.4952, 0.7208], ["Zn", 0.5873, 0.1391, 0.9171], ["Zn", 0.1869, 0.4493, 0.8561], ["O", 0.1793, 0.8612, 0.5381], ["O", 0.3412, 0.1753, 0.7017], ["Zn", 0.755, 0.8025, 0.5111], ["Y", 0.9372, 0.7969, 0.9024], ["O", 0.9887, 0.1695, 0.9491], ["Y", 0.3927, 0.677, 0.8345], ["Y", 0.5595, 0.8232, 0.5697], ["Y", 0.5465, 0.1985, 0.6954], ["O", 0.9132, 0.446, 0.6714], ["Zn", 0.6467, 0.6924, 0.6599], ["O", 0.9127, 0.8159, 0.5427], ["O", 0.207, 0.0694, 0.9583], ["Y", 0.6244, 0.0883, 0.5197], ["O", 0.125, 0.8484, 0.9252], ["Zn", 0.3754, 0.6848, 0.6694], ["O", 0.0758, 0.9018, 0.8023], ["O", 0.8901, 0.7463, 0.8379], ["Zn", 0.1032, 0.016, 0.5233], ["Zn", 0.2005, 0.6926, 0.9157], ["O", 0.4942, 0.2071, 0.559], ["Y", 0.2764, 0.5363, 0.7485], ["Zn", 0.8089, 0.6348, 0.746], ["O", 0.4034, 0.8589, 0.7813], ["O", 0.8118, 0.0808, 0.499], ["O", 0.5902, 0.5121, 0.893], ["O", 0.827, 0.818, 0.4579], ["O", 0.8761, 0.9981, 0.7276], ["O", 0.639, 0.3555, 0.7262], ["O", 0.6907, 0.5233, 0.9671], ["O", 0.3294, 0.764, 0.8865], ["Zn", 0.3564, 0.055, 0.5224], ["O", 0.3036, 0.4573, 0.536], ["Y", 0.2611, 0.5272, 0.4777], ["O", 0.6683, 0.6106, 0.713], ["Y", 0.0418, 0.7703, 0.4961], ["O", 0.3812, 0.8995, 0.4548], ["Y", 0.8615, 0.258, 0.529], ["O", 0.8201, 0.5257, 0.7984], ["O", 0.7384, 0.7999, 0.7585], ["Y", 0.3091, 0.9326, 0.9157], ["O", 0.861, 0.4847, 0.8879], ["Zn", 0.2906, 0.2023, 0.7615], ["Zn", 0.024, 0.5817, 0.6987], ["O", 0.4429, 0.2759, 0.8736], ["O", 0.5419, 0.0552, 0.6424], ["O", 0.6359, 0.0755, 0.4433], ["O", 0.1402, 0.444, 0.7064], ["O", 0.9018, 0.3951, 0.48], ["O", 0.1501, 0.3522, 0.9027], ["O", 0.4634, 0.5675, 0.7722], ["Zn", 0.8886, 0.5009, 0.6165], ["Zn", 0.16, 0.2495, 0.5039], ["O", 0.487, 0.7847, 0.6973], ["O", 0.4913, 0.0115, 0.8963], ["O", 0.2246, 0.673, 0.7958], ["O", 0.8432, 0.0574, 0.8084], ["Y", 0.5557, 0.7366, 0.7584], ["Y", 0.6281, 0.3066, 0.5992], ["Zn", 0.7284, 0.9184, 0.7162], ["Zn", 0.7807, 0.3552, 0.6901], ["Zn", 0.1276, 0.6194, 0.6131], ["Y", 0.2949, 0.3657, 0.6674], ["O", 0.8962, 0.2985, 0.7428], ["O", 0.5146, 0.6904, 0.6189], ["O", 0.7329, 0.1625, 0.5732], ["O", 0.2282, 0.7213, 0.4694], ["Zn", 0.6961, 0.5467, 0.5701], ["O", 0.0871, 0.6077, 0.8776], ["Zn", 0.0456, 0.302, 0.7834], ["O", 0.5642, 0.279, 0.9498], ["Zn", 0.5276, 0.9245, 0.6752], ["Zn", 0.048, 0.9933, 0.9478], ["O", 0.4603, 0.5036, 0.4718]]}, "structure_after_r2scan": {"lattice_angstrom": [[11.347, 0.0, 0.0], [0.0, 11.347, 0.0], [0.0, 0.0, 33.049]], "sites_fractional": [["Al", 0.0455, 0.0345, 0.4325], ["Ga", 0.2404, 0.2426, 0.4223], ["Al", 0.9712, 0.4737, 0.4444], ["Ga", 0.2872, 0.7913, 0.4229], ["Al", 0.4841, 0.0115, 0.4407], ["Ga", 0.6978, 0.2247, 0.438], ["Al", 0.528, 0.5305, 0.4252], ["Ga", 0.7346, 0.7336, 0.4189], ["As", 0.1131, 0.3853, 0.3899], ["As", 0.3781, 0.1222, 0.386], ["As", 0.1281, 0.8854, 0.3852], ["As", 0.3768, 0.6289, 0.3843], ["As", 0.6208, 0.3698, 0.3883], ["As", 0.8697, 0.1268, 0.3947], ["As", 0.611, 0.8776, 0.3859], ["As", 0.8819, 0.6083, 0.3893], ["Al", 0.9962, 0.2494, 0.346], ["Ga", 0.2537, 0.0034, 0.3415], ["Al", 0.0003, 0.7472, 0.3451], ["Ga", 0.2454, 0.5003, 0.3437], ["Al", 0.4981, 0.249, 0.3432], ["Ga", 0.7474, 0.998, 0.3456], ["Al", 0.5024, 0.7514, 0.3413], ["Ga", 0.7515, 0.4951, 0.3441], ["As", 0.1246, 0.125, 0.3004], ["As", 0.3754, 0.375, 0.3004], ["As", 0.1246, 0.625, 0.3004], ["As", 0.3754, 0.875, 0.3004], ["As", 0.6246, 0.125, 0.3004], ["As", 0.8754, 0.375, 0.3004], ["As", 0.6246, 0.625, 0.3004], ["As", 0.8754, 0.875, 0.3004], ["Al", 0.0, 0.0, 0.2575], ["Ga", 0.25, 0.25, 0.2575], ["Al", 0.0, 0.5, 0.2575], ["Ga", 0.25, 0.75, 0.2575], ["Al", 0.5, 0.0, 0.2575], ["Ga", 0.75, 0.25, 0.2575], ["Al", 0.5, 0.5, 0.2575], ["Ga", 0.75, 0.75, 0.2575], ["As", 0.1246, 0.375, 0.2146], ["As", 0.3754, 0.125, 0.2146], ["As", 0.1246, 0.875, 0.2146], ["As", 0.3754, 0.625, 0.2146], ["As", 0.6246, 0.375, 0.2146], ["As", 0.8754, 0.125, 0.2146], ["As", 0.6246, 0.875, 0.2146], ["As", 0.8754, 0.625, 0.2146], ["Al", 0.0, 0.25, 0.1717], ["Ga", 0.25, 0.0, 0.1717], ["Al", 0.0, 0.75, 0.1717], ["Ga", 0.25, 0.5, 0.1717], ["Al", 0.5, 0.25, 0.1717], ["Ga", 0.75, 0.0, 0.1717], ["Al", 0.5, 0.75, 0.1717], ["Ga", 0.75, 0.5, 0.1717], ["As", 0.1246, 0.125, 0.1288], ["As", 0.3754, 0.375, 0.1288], ["As", 0.1246, 0.625, 0.1288], ["As", 0.3754, 0.875, 0.1288], ["As", 0.6246, 0.125, 0.1288], ["As", 0.8754, 0.375, 0.1288], ["As", 0.6246, 0.625, 0.1288], ["As", 0.8754, 0.875, 0.1288], ["Al", 0.9993, 0.9995, 0.0843], ["Ga", 0.2485, 0.2515, 0.0842], ["Al", 0.006, 0.4961, 0.085], ["Ga", 0.2489, 0.7497, 0.085], ["Al", 0.504, 0.003, 0.0843], ["Ga", 0.7494, 0.2452, 0.0866], ["Al", 0.5002, 0.504, 0.0853], ["Ga", 0.7472, 0.7502, 0.0863], ["As", 0.1173, 0.3658, 0.0374], ["As", 0.389, 0.1413, 0.0416], ["As", 0.1194, 0.8698, 0.0411], ["As", 0.3792, 0.6325, 0.041], ["As", 0.6292, 0.3745, 0.0457], ["As", 0.8683, 0.122, 0.0407], ["As", 0.6248, 0.8719, 0.0406], ["As", 0.886, 0.634, 0.0458], ["Al", 0.9612, 0.2567, 0.9928], ["Ga", 0.2608, 0.0028, 0.0085], ["Al", 0.9781, 0.7599, 0.9934], ["Ga", 0.2626, 0.4929, 0.0015], ["Al", 0.4878, 0.296, 0.9963], ["Ga", 0.7692, 0.9728, 0.9966], ["Al", 0.4657, 0.7907, 0.9968], ["Ga", 0.7793, 0.4868, 0.0092], ["O", 0.422, 0.6917, 0.5357], ["O", 0.7255, 0.7569, 0.9026], ["Zn", 0.1586, 0.7847, 0.6694], ["Y", 0.8918, 0.7609, 0.6059], ["O", 0.6702, 0.6641, 0.537], ["Y", 0.0799, 0.1132, 0.6096], ["O", 0.6613, 0.274, 0.8091], ["Zn", 0.3806, 0.1051, 0.8573], ["O", 0.3581, 0.8924, 0.9833], ["Y", 0.4068, 0.3991, 0.911], ["Zn", 0.9097, 0.4119, 0.8372], ["O", 0.7959, 0.3865, 0.5751], ["O", 0.1965, 0.5566, 0.956], ["Y", 0.3996, 0.5571, 0.5847], ["O", 0.9783, 0.0916, 0.5548], ["Y", 0.2313, 0.8234, 0.7588], ["O", 0.9539, 0.9919, 0.8917], ["O", 0.4489, 0.1114, 0.4824], ["O", 0.1286, 0.1521, 0.451], ["O", 0.625, 0.636, 0.4447], ["O", 0.0555, 0.5596, 0.4797], ["Zn", 0.7836, 0.181, 0.8354], ["O", 0.5448, 0.4413, 0.5648], ["O", 0.1406, 0.9182, 0.7054], ["Zn", 0.4742, 0.9946, 0.7761], ["O", 0.4657, 0.2797, 0.6421], ["O", 0.0205, 0.6854, 0.6536], ["O", 0.3768, 0.3916, 0.9795], ["O", 0.6603, 0.2687, 0.4916], ["Y", 0.7175, 0.3829, 0.9216], ["Zn", 0.7459, 0.3658, 0.7707], ["O", 0.243, 0.4802, 0.6175], ["O", 0.965, 0.6643, 0.9521], ["O", 0.577, 0.6968, 0.8248], ["O", 0.7377, 0.8876, 0.584], ["Y", 0.0511, 0.6421, 0.8152], ["Y", 0.895, 0.8606, 0.785], ["O", 0.2852, 0.3188, 0.4707], ["O", 0.9499, 0.2478, 0.835], ["O", 0.2257, 0.9981, 0.6263], ["Zn", 0.1649, 0.1897, 0.9215], ["O", 0.2585, 0.7247, 0.6233], ["O", 0.9641, 0.6671, 0.7518], ["Zn", 0.8565, 0.9738, 0.5477], ["O", 0.2206, 0.1175, 0.5422], ["O", 0.8811, 0.3815, 0.9748], ["Zn", 0.9871, 0.478, 0.5294], ["O", 0.7677, 0.616, 0.6181], ["Zn", 0.9884, 0.9849, 0.6858], ["Zn", 0.1972, 0.3647, 0.5755], ["O", 0.7346, 0.202, 0.8919], ["O", 0.2075, 0.6745, 0.714], ["O", 0.2253, 0.2421, 0.6161], ["O", 0.4082, 0.9426, 0.5657], ["O", 0.6113, 0.8893, 0.5112], ["Zn", 0.2147, 0.0582, 0.6851], ["O", 0.1272, 0.1516, 0.7795], ["O", 0.6861, 0.853, 0.6664], ["Zn", 0.0185, 0.3091, 0.696], ["Y", 0.0241, 0.4906, 0.931], ["O", 0.0561, 0.1522, 0.6759], ["Zn", 0.6234, 0.641, 0.9342], ["Y", 0.4757, 0.3312, 0.8118], ["Zn", 0.8449, 0.0988, 0.9179], ["O", 0.5762, 0.0122, 0.7302], ["O", 0.9922, 0.5733, 0.578], ["Y", 0.3808, 0.1181, 0.6069], ["O", 0.5262, 0.7661, 0.9498], ["O", 0.0337, 0.9454, 0.4745], ["O", 0.3544, 0.3407, 0.7594], ["O", 0.3539, 0.4682, 0.8495], ["Y", 0.7262, 0.6227, 0.8513], ["O", 0.2209, 0.0706, 0.8758], ["Y", 0.7401, 0.0216, 0.6313], ["Y", 0.0592, 0.058, 0.8359], ["O", 0.392, 0.5093, 0.6893], ["Zn", 0.5477, 0.6341, 0.4984], ["Zn", 0.6122, 0.8881, 0.9184], ["O", 0.0827, 0.4473, 0.8072], ["O", 0.4106, 0.1322, 0.7995], ["O", 0.7091, 0.0147, 0.9462], ["Zn", 0.262, 0.8645, 0.5897], ["Zn", 0.8828, 0.1233, 0.7575], ["Zn", 0.3276, 0.8075, 0.5073], ["Zn", 0.7872, 0.9757, 0.4518], ["O", 0.9047, 0.889, 0.9752], ["O", 0.7076, 0.2028, 0.6584], ["O", 0.9337, 0.9581, 0.6311], ["Y", 0.4641, 0.3246, 0.5091], ["O", 0.0593, 0.3241, 0.5422], ["Zn", 0.5366, 0.4842, 0.7201], ["Zn", 0.5768, 0.143, 0.9113], ["Zn", 0.1848, 0.4384, 0.8562], ["O", 0.1781, 0.8491, 0.5373], ["O", 0.3338, 0.1619, 0.7015], ["Zn", 0.7562, 0.7902, 0.5115], ["Y", 0.9193, 0.8006, 0.9041], ["O", 0.9887, 0.1714, 0.9491], ["Y", 0.3943, 0.6611, 0.8374], ["Y", 0.5594, 0.8109, 0.5708], ["Y", 0.538, 0.1827, 0.6956], ["O", 0.9063, 0.4154, 0.6688], ["Zn", 0.6554, 0.6767, 0.6583], ["O", 0.9171, 0.8052, 0.5405], ["O", 0.2037, 0.0616, 0.959], ["Y", 0.6207, 0.0794, 0.5187], ["O", 0.1172, 0.8403, 0.9262], ["Zn", 0.3788, 0.6723, 0.6686], ["O", 0.0842, 0.8776, 0.8016], ["O", 0.8929, 0.7379, 0.8395], ["Zn", 0.0997, 0.0039, 0.5243], ["Zn", 0.1929, 0.6857, 0.9177], ["O", 0.4928, 0.1958, 0.559], ["Y", 0.2768, 0.5166, 0.7508], ["Zn", 0.7999, 0.6215, 0.7477], ["O", 0.4042, 0.8473, 0.7886], ["O", 0.8105, 0.0688, 0.5], ["O", 0.5837, 0.5036, 0.8926], ["O", 0.8282, 0.8098, 0.4584], ["O", 0.8713, 0.9816, 0.7266], ["O", 0.6347, 0.344, 0.7235], ["O", 0.6919, 0.5242, 0.9658], ["O", 0.3262, 0.7495, 0.889], ["Zn", 0.3522, 0.0385, 0.5201], ["O", 0.3044, 0.4475, 0.5366], ["Y", 0.2603, 0.5167, 0.478], ["O", 0.659, 0.6079, 0.7129], ["Y", 0.0405, 0.7636, 0.4921], ["O", 0.3821, 0.8929, 0.4553], ["Y", 0.8595, 0.2461, 0.5289], ["O", 0.802, 0.5088, 0.7975], ["O", 0.7307, 0.7891, 0.7617], ["Y", 0.3059, 0.9205, 0.9176], ["O", 0.8567, 0.479, 0.887], ["Zn", 0.2816, 0.1881, 0.7606], ["Zn", 0.0475, 0.5903, 0.7053], ["O", 0.4549, 0.2526, 0.8737], ["O", 0.5296, 0.0388, 0.643], ["O", 0.6358, 0.0683, 0.4438], ["O", 0.1379, 0.4278, 0.7079], ["O", 0.9018, 0.3861, 0.4806], ["O", 0.1819, 0.3492, 0.9068], ["O", 0.4616, 0.5551, 0.7712], ["Zn", 0.8876, 0.4821, 0.6168], ["Zn", 0.1593, 0.2373, 0.5038], ["O", 0.4285, 0.7937, 0.706], ["O", 0.4848, 0.0027, 0.8973], ["O", 0.2344, 0.6605, 0.7963], ["O", 0.8638, 0.0405, 0.8084], ["Y", 0.5468, 0.7273, 0.7593], ["Y", 0.6257, 0.2869, 0.5998], ["Zn", 0.7174, 0.9104, 0.7204], ["Zn", 0.7764, 0.331, 0.6888], ["Zn", 0.126, 0.6009, 0.6152], ["Y", 0.2923, 0.3525, 0.6681], ["O", 0.8948, 0.2834, 0.7436], ["O", 0.5104, 0.6805, 0.6229], ["O", 0.7292, 0.1401, 0.5742], ["O", 0.23, 0.7115, 0.4689], ["Zn", 0.6982, 0.5299, 0.5689], ["O", 0.0963, 0.587, 0.8778], ["Zn", 0.0416, 0.2961, 0.7844], ["O", 0.5565, 0.2774, 0.9492], ["Zn", 0.5123, 0.9075, 0.6779], ["Zn", 0.0454, 0.9904, 0.9474], ["O", 0.46, 0.4957, 0.4717]]}, "definitions": "The barrier for holes is the channel's valence edge less the insulator's, and that for electrons is the insulator's conduction edge less the channel's. By our own rule, the glass's valence edge passes over one filled level for every 20 anions, which in oxides usually puts it 0.2 to 0.7 eV under the highest, and with nitrogen can put it further. Its conduction edge passes over up to as many empty levels that are spread over fewer than ten atoms.", "run_times": ["r²SCAN and HSE06 on the channel's crystal in our DFT code (8 atoms): 41 s on 16 vCPUs (AMD EPYC).", "melt, quench and vibrations of the glass with PET-MAD, 6 runs (121 atoms): 2,053 to 3,051 s each on 4 vCPUs (AMD EPYC).", "r²SCAN relaxation of the glass in our DFT code, 6 runs (121 atoms): 161 to 612 s each on 16 vCPUs (AMD EPYC).", "levels of the glass in our DFT code, once with HSE06 and twice with dielectric-dependent PBE0, 6 runs (121 atoms): 383 to 697 s each on 16 vCPUs (AMD EPYC, Intel Xeon).", "melt and quench of the insulator on the channel with PET-MAD, 10 runs (254 atoms): 945 to 2,934 s each on 16 vCPUs (AMD EPYC, Intel Xeon).", "r²SCAN relaxation of the stack in our DFT code, 10 runs (254 atoms): 302 to 843 s each on 16 vCPUs (Intel Xeon)."]}